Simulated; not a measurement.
{"formula": "LaRuAl", "space_group": "Pnma", "property": "Mössbauer parameters", "of": {"nucleus": "99Ru"}, "method": {"name": "r²SCAN", "program": "dft", "known_error": "In our tests its isomer shifts missed 11 measured ones by 0.06 mm/s on average, of a range of 1.9."}, "notes": ["The parameters are for atoms at rest. Velocities are for the γ ray of 89.4 keV. The coupling is eQVzz, for the excited level's tabulated quadrupole moment Q of +231 mb (Stone, IAEA, INDC(NDS)-0833, 2021). A site's number counts its element's sites in the structure's order.", "The isomer shift is against Ru metal, from the density at the nucleus by a straight line that is fitted to the measured shifts of 11 sites. Four of those are complex ions, which we calculated in salts of our own choice. We haven't compared this nucleus's calculated couplings with measured ones.", "Where the asymmetry is near 1, the signs and Vzz's axis say little."], "structure": {"cell": {"a": 7.262, "b": 4.173, "c": 16.303}, "sites": [["La", "4c", 0.0274, 0.25, 0.22], ["La", "4c", 0.1641, 0.25, 0.437], ["Ru", "4c", 0.2201, 0.25, 0.0677], ["Ru", "4c", 0.2683, 0.25, 0.8157], ["Al", "4c", 0.0002, 0.25, 0.9376], ["Al", "4c", 0.1505, 0.25, 0.6483]], "relaxed_in": "r²SCAN", "starting_structure": "a guess, made by putting other elements into another crystal's structure, and relaxing or resizing it with learned potentials"}, "values": {"sites": {"Ru1": {"isomer_shift_mm_per_s": -0.05, "quadrupole_coupling_mm_per_s": 0.89, "Vzz_1e21_V_per_m2": 11.5, "asymmetry": 0.92, "Vzz_axis": "towards a neighbouring La"}, "Ru2": {"isomer_shift_mm_per_s": 0.01, "quadrupole_coupling_mm_per_s": 0.43, "Vzz_1e21_V_per_m2": 5.56, "asymmetry": 0.48, "Vzz_axis": "along b"}}, "mean_isomer_shift_mm_per_s": -0.02}, "ground_state": {"method": "r²SCAN", "program": "dft", "energy_above_hull_meV_per_atom": 66, "magnetic_order": "none"}, "notes_on_the_results": {"notes": ["By Löwdin's projections, Ru1's d orbitals hold 7.64 electrons, and dxy + dx²−y² − (dxz + dyz)/2 − dz² is −0.09, with z along the axis of Vzz; Ru2's d orbitals hold 7.58 electrons, and dxy + dx²−y² − (dxz + dyz)/2 − dz² is −0.16, with z along the axis of Vzz. These counts move charge from anions to cations, so they compare only between sites with like neighbours, and to about 0.03 electron. A positive imbalance makes Vzz more positive, but uneven p orbitals, which aren't counted, often outweigh it."]}, "run_times": {"this_property": ["r²SCAN single point with electric field gradients, 2 runs (24 atoms): 27 s (180 k-points) and 28 s (396 k-points) on 16 vCPUs.", "r²SCAN single point (24 atoms, 180 k-points): 53 s on 16 vCPUs (Intel Xeon).", "Together these used 29 vCPU-minutes."]}}